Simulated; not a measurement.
{"formula": "Y2Rh3Pt", "space_group": "R-3m", "property": "surface energy and work function", "of": {"face": "(0 0 0 1)", "termination": "half a plane of Pt, with Y at 0.56 Å beneath it as cut"}, "method": {"name": "r²SCAN on a slab", "program": "dft", "known_error": "In our r²SCAN tests, work functions were 0.2 eV too low on average and up to 0.7 (37 faces of 16 crystals), and five elements' mean surface energies within 21% of measurement; compounds' are untested."}, "notes": ["The surface stress is rough: in our test on one face of a metal, it went from 0.8 to 1.9 N/m with the mesh and the thickness.", "The cut leaves half of one plane on each side, and a face that ends in a whole plane can have very different values.", "The cut breaks 24.5 Y–Rh (3.14 Å), 12.2 Rh–Pt (2.67 Å), 12.2 Y–Pt (3.12 Å) and 12.2 Y–Y (3.27 Å) bonds per nm², for the two new faces together.", "The slab is bare and stoichiometric. A learned potential (PET-OMat) chose its cut and starting positions, from which r²SCAN relaxed it. A reconstruction may have been missed, and no other thickness was tried.", "The values leave out spin–orbit coupling."], "values": {"surface_energy_J_per_m2": 1.88, "work_function_eV": 3.22, "tensile_surface_stress_averaged_over_directions_N_per_m": 2.7, "outer_atoms_move_out_from_slab_middle_A": {"Pt": -0.03}}, "structure": {"cell": {"a": 5.322, "c": 13.072}, "sites": [["Y", "6c", 0, 0, 0.3758], ["Rh", "9d", 0.5, 0, 0.5], ["Pt", "3a", 0, 0, 0]], "relaxed_in": "r²SCAN", "starting_structure": "a calculated one from the Alexandria database", "slab": {"atoms": 48, "thickness_A": 17.4, "surface_cell": {"a": 5.32, "b": 9.22, "gamma": 90.0}}}, "ground_state": {"method": "r²SCAN", "program": "dft", "energy_above_hull_meV_per_atom": 0, "magnetic_order": "none"}, "notes_on_the_results": {"notes": ["Another cut of this face gives 1.92 J/m², as the mean of its two sides."]}, "run_times": {"this_property": ["The learned potential PET-OMat, first guess at the structure, which DFT may not use (6 atoms): 9 s on 4 vCPUs (AMD EPYC).", "The learned potential PET-OMat, screening and relaxations of candidate slabs, 4 runs (at most 112 atoms): from 34 s (1 face) to 2.4 min (12 faces) on 16 vCPUs, summing to 4.3 min.", "r²SCAN relaxation in a fixed cell, 8 runs (cell with vacuum): from 21 s (24 atoms, 49 k-points, 4 steps) to 3.3 min (48 atoms, 28 k-points, 5 steps) on 16 vCPUs (Intel Xeon), summing to 13 min.", "r²SCAN single point, 11 runs: from 43 s (12 atoms, 990 k-points) to 3.2 min (24 atoms, 121 k-points, cell with vacuum) on 16 vCPUs (Intel Xeon), summing to 18 min.", "r²SCAN single point, 3 runs (6 atoms): from 37 s (1,815 k-points) to 78 s (2,178 k-points) on 4 vCPUs (Intel Xeon), summing to 3.0 min.", "Together these used 9.6 vCPU-hours.", "These runs were for 8 cuts of its faces together."]}}